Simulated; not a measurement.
{"material": "amorphous SiO₂/largely crystalline HfO₂ with an oxide layer of 50% Dy and 50% La", "family": "dipole layers between amorphous silica and largely crystalline hafnia", "design": {"dopant": "La", "codopant": "Dy", "share": 50}, "added_cations_1e14_per_cm2": {"Dy": 3.63, "La": 3.63}, "method": "Learned potentials made this structure. NEP89 quenched the two films, and PET-MAD relaxed them, and then, with every mass set to 25 u, melted the middle of the stack at 5000 K, held it at 3200 K for 4.5 ps, cooled it to 1400 K in 9 ps and then to 100 K, and relaxed it. r²SCAN in our DFT code at 500 eV (PAW, Γ point, dipole correction) then relaxed it for up to 12 steps, towards 0.12 eV/Å. Atoms tagged 0 stayed where the potentials put them, and those tagged 2 moved as one body. The undoped stacks' and crystalline oxides' values were calculated beforehand in our DFT code, with the same PAW files. A threshold shift is the vacuum step of a blank, which is the same stack with a layer of HfO₂, less this stack's. The learned potential is poor for open 4f shells, so it melted Y in place of Dy, and only the DFT relaxation tells the two apart. There Dy is trivalent, with its 4f electrons held in the core, so their levels are left out of the gap.", "check_against_measurements": "This method missed its check: for six elements, differences between mean shifts were 0.32 V off, where 0.25 was allowed and predicting no change gives 0.44. That supports a large change's direction, and not its size. The other quantities are unchecked. Measured with Dy alone, in other stacks: about −0.25 V from a 1 nm cap, of which an unknown share reached the interface (Van Elshocht et al., Journal of Vacuum Science and Technology B 27, 209, 2009).", "limits": "There is no silicon channel, gate metal or fixed charge, and the layer was put at the interface by hand. The potentials have no explicit long-range electrostatics. PET-MAD's energies favour large dipoles more than r²SCAN's do, so it probably exaggerates differences between layers. The slab's free faces can set its gap. The melt's height is fixed by an assumed volume for each oxide, which the added thickness mostly repeats.", "note": "This is one small glass. Its step scatters from glass to glass by 0.6 to 1.2 V, depending on the layer, so only the mean of many is a prediction. A state's shares are as our DFT code divides it among the atoms, and another division would give other shares.", "caution": "Some of these results are doubtful; see the notes after them.", "zero_of_the_shifts": "The blank only adds HfO₂ to HfO₂, which should shift nothing, yet its vacuum step lies 0.26 ± 0.05 V from that of the stack with no layer, for an unknown cause. So the zero of these shifts is unsure by about that much, and those from the blank were mostly more negative than the measured ones.", "threshold_shift_of_all_cells_V": {"mean": -0.479, "standard_error": 0.073, "cells": 128, "mean_from_the_stack_with_no_layer": -0.215}, "r2SCAN": {"vacuum_step_hafnia_less_silica_eV": -1.696, "slab_gap_eV": 4.202, "highest_filled_state_shares": {"Si": 0.0, "O": 0.95, "Hf": 0.04, "La": 0.0, "Dy": 0.01}, "lowest_empty_state_shares": {"Si": 0.01, "O": 0.44, "Hf": 0.49, "La": 0.04, "Dy": 0.02}, "threshold_shift_V": -0.609, "largest_force_left_eV_per_angstrom": 0.066, "dopants": {"Dy": {"effective_coordination_number": 4.86, "oxygen_bond_angstrom": 2.232, "share_of_its_oxygens_on_Si": 0.41, "share_of_its_oxygens_on_Hf": 0.65}, "La": {"effective_coordination_number": 6.15, "oxygen_bond_angstrom": 2.455, "share_of_its_oxygens_on_Si": 0.35, "share_of_its_oxygens_on_Hf": 0.7}}, "Si_O_Si_bridges": 42, "oxygens_on_one_Si": 12, "O_O_bonds": 0}, "structure_from_the_learned_potentials": {"cell_angstrom": [10.5, 10.5, 30.0], "elements": "Si O Si Si Si O O Si O O Si O O O O O Si O Si O O O O Si O Si Si O O O O Si O O O Si Si Si O O O Si Si Si Si O Si O O O O O O Si O O Si O O O O O O O O O Si O O Si O O Hf Hf O O O O Hf O Hf O O O O O O O Hf O O O O Hf Hf O O O Hf Hf O O Hf Hf O O O Hf O O O O O O O Hf Hf O Hf O O O O O O O O Hf O Hf O Hf Hf O O Hf O Hf O Hf O Hf Hf O O O O O O O La O O La O Dy O Dy La O Dy La O Dy", "tags": "00010100000110000111010101100011010000111011011010101100001101001110101121222121112211121121222212212221221122112221221111221112121121122122111111111111111111111111", "positions_angstrom": [[4.517, 4.554, 6.48], [3.075, 4.313, 7.173], [4.161, 9.939, 6.497], [6.395, 9.841, 12.857], [8.043, 7.101, 6.562], [4.772, 9.666, 12.53], [4.951, 3.144, 5.823], [3.866, 0.668, 8.978], [1.1, 3.578, 8.84], [8.564, 9.489, 8.928], [5.426, 1.963, 6.84], [9.982, 9.4, 11.114], [0.245, 1.194, 12.088], [9.339, 2.092, 8.568], [1.422, 2.11, 6.732], [8.844, 5.83, 5.966], [1.598, 0.598, 7.313], [7.035, 8.715, 13.927], [2.757, 2.103, 14.43], [7.331, 9.881, 11.51], [9.036, 8.365, 6.624], [6.064, 6.724, 12.267], [6.899, 2.22, 7.406], [2.666, 5.41, 14.22], [2.257, 0.732, 8.792], [7.192, 6.324, 11.153], [8.478, 9.151, 10.536], [7.51, 6.721, 8.06], [4.508, 1.939, 8.194], [8.569, 0.456, 6.671], [1.349, 6.178, 13.689], [3.574, 0.167, 11.988], [5.689, 4.797, 7.586], [3.27, 1.404, 13.04], [2.621, 10.382, 6.277], [6.006, 6.187, 8.359], [9.541, 4.578, 6.681], [8.461, 1.982, 7.187], [2.907, 6.119, 15.696], [6.158, 5.876, 9.941], [8.069, 7.605, 10.675], [9.264, 9.726, 7.461], [0.014, 3.053, 14.766], [5.304, 5.84, 13.377], [1.624, 3.633, 7.287], [2.15, 9.904, 11.776], [0.538, 10.081, 12.165], [5.227, 0.574, 6.025], [8.251, 5.411, 11.944], [0.638, 4.596, 6.422], [2.868, 3.765, 14.452], [5.017, 7.252, 7.638], [3.626, 9.006, 16.048], [6.738, 7.561, 15.055], [9.304, 4.631, 8.315], [4.519, 5.859, 5.489], [5.155, 7.275, 6.012], [0.322, 10.137, 7.506], [10.233, 3.54, 13.229], [3.734, 5.732, 13.049], [6.736, 7.377, 5.628], [5.926, 4.422, 13.744], [4.384, 8.617, 5.59], [4.37, 9.854, 8.136], [0.152, 4.431, 15.562], [9.95, 3.45, 10.768], [9.748, 2.476, 12.027], [8.979, 3.137, 6.165], [5.316, 6.891, 14.656], [10.008, 3.449, 9.2], [4.152, 0.699, 10.564], [9.09, 2.401, 15.224], [3.717, 2.902, 22.991], [1.875, 3.626, 19.763], [8.96, 1.491, 22.506], [3.719, 1.529, 24.466], [1.969, 4.02, 22.689], [7.413, 2.735, 20.828], [0.218, 2.905, 22.986], [7.117, 8.171, 20.896], [7.287, 5.99, 17.745], [2.007, 1.461, 19.061], [5.465, 1.491, 22.505], [3.714, 6.789, 24.436], [4.615, 1.243, 18.13], [0.086, 0.163, 21.006], [7.841, 5.615, 19.887], [1.972, 9.276, 22.677], [5.3, 1.798, 20.054], [9.009, 9.428, 19.392], [7.217, 4.35, 24.51], [0.154, 3.039, 20.845], [3.714, 4.347, 24.511], [0.22, 8.159, 22.957], [5.465, 5.498, 24.075], [8.966, 4.017, 22.694], [7.898, 6.477, 15.359], [3.723, 9.586, 24.495], [8.97, 0.235, 24.083], [8.853, 7.509, 20.144], [5.465, 4.017, 22.699], [0.219, 4.35, 24.504], [7.22, 8.156, 22.962], [4.38, 7.329, 17.097], [0.216, 6.789, 24.429], [5.463, 6.744, 22.483], [2.814, 5.35, 20.27], [8.997, 3.891, 19.802], [5.474, 9.274, 22.68], [1.969, 6.749, 22.479], [8.862, 7.214, 18.125], [6.504, 2.36, 16.147], [7.214, 1.532, 24.467], [0.221, 9.587, 24.495], [0.219, 1.531, 24.456], [8.762, 0.68, 20.445], [3.721, 8.157, 22.959], [7.214, 6.79, 24.438], [2.804, 10.37, 17.82], [0.19, 4.954, 19.184], [8.245, 4.161, 17.79], [5.747, 7.05, 18.864], [8.961, 6.746, 22.48], [7.224, 9.586, 24.501], [6.691, 0.231, 20.034], [4.093, 0.092, 20.587], [0.145, 7.45, 16.073], [1.969, 5.498, 24.068], [5.509, 3.577, 19.058], [7.214, 2.903, 22.992], [0.253, 7.685, 20.795], [8.25, 2.168, 17.016], [8.967, 5.497, 24.07], [3.638, 2.852, 20.86], [5.498, 5.55, 16.909], [5.472, 0.235, 24.084], [1.973, 1.493, 22.504], [1.976, 0.366, 20.702], [8.969, 9.274, 22.678], [1.972, 0.235, 24.081], [8.086, 0.196, 16.846], [2.125, 7.252, 20.127], [5.412, 9.076, 20.062], [1.164, 1.922, 14.762], [3.871, 7.896, 20.864], [2.638, 6.988, 18.164], [9.092, 1.949, 18.901], [0.383, 9.338, 13.579], [8.24, 2.094, 12.246], [6.35, 0.641, 13.829], [5.186, 5.374, 20.464], [6.406, 8.19, 16.516], [1.168, 9.97, 16.747], [5.696, 0.026, 16.219], [4.546, 9.157, 18.253], [1.0, 5.657, 17.169], [3.608, 1.497, 15.653], [7.082, 2.657, 13.892], [9.614, 6.072, 13.705], [2.304, 3.936, 17.862], [1.701, 8.445, 15.054], [4.407, 3.465, 16.971], [2.022, 9.298, 19.367], [9.651, 9.162, 17.274]]}, "structure_after_r2SCAN": {"cell_angstrom": [10.5, 10.5, 30.0], "elements": "Si O Si Si Si O O Si O O Si O O O O O Si O Si O O O O Si O Si Si O O O O Si O O O Si Si Si O O O Si Si Si Si O Si O O O O O O Si O O Si O O O O O O O O O Si O O Si O O Hf Hf O O O O Hf O Hf O O O O O O O Hf O O O O Hf Hf O O O Hf Hf O O Hf Hf O O O Hf O O O O O O O Hf Hf O Hf O O O O O O O O Hf O Hf O Hf Hf O O Hf O Hf O Hf O Hf Hf O O O O O O O La O O La O Dy O Dy La O Dy La O Dy", "tags": "00010100000110000111010101100011010000111011011010101100001101001110101121222121112211121121222212212221221122112221221111221112121121122122111111111111111111111111", "positions_angstrom": [[4.517, 4.554, 6.48], [3.075, 4.313, 7.173], [4.161, 9.939, 6.497], [6.26, 9.933, 12.792], [8.043, 7.101, 6.562], [4.624, 9.733, 12.542], [4.951, 3.144, 5.823], [3.866, 0.668, 8.978], [1.1, 3.578, 8.84], [8.564, 9.489, 8.928], [5.426, 1.963, 6.84], [9.865, 9.469, 11.147], [0.149, 1.312, 11.998], [9.339, 2.092, 8.568], [1.422, 2.11, 6.732], [8.844, 5.83, 5.966], [1.598, 0.598, 7.313], [6.885, 8.832, 13.899], [2.58, 2.246, 14.279], [7.188, 9.903, 11.438], [9.036, 8.365, 6.624], [5.916, 6.843, 12.23], [6.899, 2.22, 7.406], [2.455, 5.553, 14.098], [2.257, 0.732, 8.792], [7.077, 6.362, 11.186], [8.394, 9.17, 10.534], [7.51, 6.721, 8.06], [4.508, 1.939, 8.194], [8.569, 0.456, 6.671], [1.136, 6.321, 13.585], [3.448, 0.233, 11.949], [5.689, 4.797, 7.586], [3.097, 1.531, 12.905], [2.621, 10.382, 6.277], [6.006, 6.187, 8.359], [9.541, 4.578, 6.681], [8.461, 1.982, 7.187], [2.684, 6.223, 15.595], [6.105, 5.904, 9.941], [8.025, 7.611, 10.739], [9.264, 9.726, 7.461], [-0.159, 3.122, 14.713], [5.095, 5.979, 13.318], [1.624, 3.633, 7.287], [2.027, 9.98, 11.721], [0.43, 10.206, 12.137], [5.227, 0.574, 6.025], [8.026, 5.387, 12.029], [0.638, 4.596, 6.422], [2.63, 3.904, 14.27], [5.017, 7.252, 7.638], [3.389, 9.14, 15.978], [6.524, 7.687, 15.016], [9.304, 4.631, 8.315], [4.519, 5.859, 5.489], [5.155, 7.275, 6.012], [0.322, 10.137, 7.506], [10.059, 3.62, 13.19], [3.533, 5.921, 12.951], [6.736, 7.377, 5.628], [5.659, 4.541, 13.708], [4.384, 8.617, 5.59], [4.37, 9.854, 8.136], [-0.031, 4.5, 15.509], [9.878, 3.554, 10.751], [9.617, 2.561, 11.977], [8.979, 3.137, 6.165], [5.099, 7.044, 14.589], [10.008, 3.449, 9.2], [4.131, 0.727, 10.559], [8.911, 2.466, 15.144], [3.439, 2.981, 22.896], [1.613, 3.717, 19.645], [8.683, 1.57, 22.411], [3.442, 1.609, 24.37], [1.692, 4.099, 22.594], [7.151, 2.832, 20.731], [-0.059, 2.985, 22.892], [6.855, 8.254, 20.81], [7.067, 6.071, 17.646], [1.713, 1.531, 18.97], [5.188, 1.571, 22.41], [3.437, 6.869, 24.341], [4.335, 1.343, 18.009], [-0.207, 0.219, 20.926], [7.593, 5.695, 19.784], [1.694, 9.356, 22.582], [5.011, 1.885, 19.93], [8.723, 9.513, 19.278], [6.94, 4.43, 24.415], [-0.115, 3.118, 20.752], [3.436, 4.427, 24.416], [-0.057, 8.239, 22.862], [5.188, 5.577, 23.98], [8.688, 4.096, 22.6], [7.642, 6.572, 15.369], [3.446, 9.665, 24.4], [8.693, 0.315, 23.988], [8.588, 7.605, 20.043], [5.188, 4.097, 22.604], [-0.058, 4.429, 24.409], [6.943, 8.236, 22.866], [4.152, 7.446, 17.013], [-0.061, 6.869, 24.334], [5.185, 6.824, 22.388], [2.554, 5.43, 20.163], [8.732, 3.962, 19.697], [5.197, 9.354, 22.585], [1.692, 6.829, 22.384], [8.65, 7.286, 18.035], [6.299, 2.487, 16.015], [6.937, 1.611, 24.372], [-0.056, 9.667, 24.4], [-0.058, 1.61, 24.361], [8.484, 0.758, 20.345], [3.444, 8.237, 22.864], [6.937, 6.869, 24.343], [2.559, 10.421, 17.783], [-0.055, 5.012, 19.063], [8.005, 4.241, 17.686], [5.507, 7.164, 18.782], [8.684, 6.826, 22.385], [6.946, 9.666, 24.406], [6.41, 0.318, 19.949], [3.806, 0.179, 20.458], [-0.135, 7.505, 15.931], [1.691, 5.577, 23.973], [5.243, 3.67, 18.959], [6.937, 2.983, 22.897], [-0.021, 7.747, 20.698], [8.018, 2.25, 16.904], [8.69, 5.577, 23.975], [3.36, 2.926, 20.759], [5.262, 5.672, 16.83], [5.195, 0.315, 23.989], [1.696, 1.573, 22.409], [1.678, 0.459, 20.618], [8.692, 9.354, 22.583], [1.695, 0.315, 23.986], [7.834, 0.29, 16.731], [1.862, 7.332, 20.04], [5.155, 9.152, 19.98], [1.008, 2.01, 14.697], [3.607, 7.969, 20.772], [2.392, 7.093, 18.07], [8.819, 2.023, 18.81], [0.264, 9.569, 13.589], [8.113, 2.156, 12.15], [6.219, 0.774, 13.703], [4.934, 5.472, 20.357], [6.162, 8.333, 16.456], [0.918, 9.988, 16.716], [5.445, 0.163, 16.065], [4.292, 9.252, 18.18], [0.777, 5.761, 17.095], [3.482, 1.67, 15.471], [6.912, 2.807, 13.75], [9.419, 6.152, 13.744], [2.084, 4.027, 17.763], [1.477, 8.544, 15.006], [4.192, 3.584, 16.831], [1.755, 9.366, 19.328], [9.366, 9.234, 17.156]]}, "notes_on_the_results": {"known_limit": "Where our DFT code holds a lanthanide's 4f shell in the core, it uses pslibrary's PAW files with an added f projector. That projector was set by agreement with VASP, so a repeat in VASP isn't wholly independent. "}, "run_times": ["melt and quench of 2 cells with the learned potential PET-MAD, 64 runs (164 atoms): 2,774 to 5,912 s each on 4 vCPUs (AMD EPYC, Intel Xeon).", "r²SCAN relaxation in our DFT code, 128 runs (164 atoms): 111 to 2,070 s each on 16 vCPUs (AMD EPYC, Intel Xeon).", "HSE06 single point in our DFT code, 4 runs (164 atoms): 469 to 1,177 s each on 16 vCPUs (AMD EPYC, Intel Xeon)."]}